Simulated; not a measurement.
{"formula": "V3Au", "space_group": "Pm-3n", "property": "barrier to an atom's migration", "of": {"atom": "V", "mechanism": "vacancy", "path": "the easiest"}, "method": {"name": "r²SCAN in a supercell, on paths from nudged elastic bands in the learned potential PET-OMat", "program": "The DFT code, with UPET 0.3.1 and ASE 3.30 for the paths", "known_error": "For vacancies in eight pure metals in our tests, plain r²SCAN missed measured barriers by 0.12 eV on average."}, "notes": ["The barrier is the least energy, above the lowest form of one isolated vacancy, at which the hops that were found join into an endless path. The energy to make the vacancy, its binding to other defects, and zero-point motion are left out.", "The supercell has 64 atoms and repeats every 9.8 Å, with the crystal's lattice held. The vacancy is neutral, since the crystal is a metal.", "The potential's own figures come from structures that the learned potential PET-OMat relaxed and DFT didn't. The potential was trained on PBE.", "Only hops between V's own sites were tried, though in an alloy a path through another element's may be lower.", "Within one search, any second potential only recalculates the energies, with no atom moved, and its figures aren't given here.", "The search follows a limited number of forms and hops, and can miss a lower path.", "Fixed settings of the search for hops, unless a run says otherwise: BFGS relaxes the defect's forms to 0.015 eV/Å or for 150 steps, whichever comes first. Each hop is first relaxed halfway along, in up to 5 of the roomiest ways past the atoms in between. Only hops that may bear on a barrier, and a few more, get a band, by one of those ways. Another way gets one only if its middle lies below that band's top, so a lower way can be missed. A band starts with 5 to 9 images between its ends, and has springs of 1 eV/Å² and the improved tangent. FIRE moves it to 0.3 eV/Å or for 25 steps, and then, with its top image climbing and looser limits for the others, to 0.04 eV/Å or for 80 steps. A band that passes a resting place is split there. A top image that hasn't settled is then moved on its own, by BFGS. A hop is given up if its ends relax to other places, if over 0.12 eV/Å is left on its top image, or if an atom jumps over 2.2 Å between images. In a larger cell BFGS relaxes each form and saddle to 0.01 eV/Å or for 110 steps, with a saddle kept from moving along its unstable mode, or along its band if none is found. It counts as lost there if its fastest atom's distance to one of its 4 nearest neighbours changes by over 0.3 Å. Any band still running 120 minutes into the search is stopped, and so is any relaxation at 180 minutes.", "Fixed settings of the denser bands in PET-OMat: up to 12 hops that still have no saddle, and may decide the easiest path or the barrier that was asked for, get such bands from two starts, and keep the lower. Those have 7 to 35 images between their ends, whatever number the run has set, and springs of 5 eV/Å². FIRE moves them whole for up to 250 steps, and only then do their top images climb, by BFGS. They are given up 220 minutes into the search, and in this potential the search's other two limits on time are 180 minutes longer than usual.", "Fixed settings of DFT's correction of a hop: it takes up to 10 quasi-Newton steps, which start from the potential's force constants and move no atom over 0.2 Å. They end once the next is predicted to change the energy by under 0.02 eV, or 0.06 after the last that is allowed, and that change is added. A saddle whose first forces reach 0.15 eV/Å (rms) is also tested by a step off it, if any step is left.", "The values leave out spin–orbit coupling.", "The remaining notes are on the crystal's structure and ground state.", "r²SCAN can give a metal moments that are too large, or that the real one lacks, and can choose the wrong order."], "caution": "Some of these results are doubtful; see the notes after them.", "structure": {"cell": {"a": 4.884}, "sites": [["V", "6c", 0.25, 0, 0.5], ["Au", "2a", 0, 0, 0]], "relaxed_in": "r²SCAN", "starting_structure": "a calculated one from the Materials Project"}, "values": {"barrier_eV": 0.99, "path_crosses_the_crystal": "along ⟨100⟩, or along a like direction in a separate row", "hops_calculated_in_DFT": [{"between": "two V sites", "length_Å": 2.44, "direction": "along ⟨100⟩", "saddle_above_the_lowest_form_eV": 0.99}], "neighbours_of_the_moving_atom": {"at_the_limiting_saddle": "2 Au at 2.56 Å and 4 V at 2.79 to 2.83 Å", "nearest_other_atom_there": "Au at 3.32 Å", "nearest_Au_there_had_they_not_moved": "2.44 Å", "nearest_Au_when_it_is_on_its_lattice_site": "4 at 2.73 Å"}, "by_the_learned_potential_alone": {"barrier_without_size_correction_eV": null, "energies_along_the_limiting_hop_without_size_correction_eV": [0.0, 0.27, 0.77, 0.99, 0.76, 0.27, 0.0], "limiting_hop_bows_by_Å": 0.0}}, "ground_state": {"method": "r²SCAN", "program": "dft", "energy_above_hull_meV_per_atom": 0, "magnetic_order": "antiferromagnetic"}, "notes_on_the_results": {"notes": ["The barrier isn't corrected for the strain between the defect and its periodic copies, which is often worth 0.1 eV. The potential's correction, from a cell of 256 atoms (16.9 Å), wasn't applied, since its energies shift there against each other by up to 0.24 eV, which is more than strain would explain, so the cell's size may matter more than usual. With the larger cell's energies, the potential's own barrier would go from 0.99 to 0.75 eV. No elastic band was run there, and its forms and saddles were only relaxed again, so one of them may have turned into another.", "The supercell's net moment is 2.1 μB with the vacancy at rest, and 1.8 at the saddle, where the moving V has 1.9. Each was started from one pattern of spins, and other states of the spins or orbitals, which weren't searched, could shift the barrier. Hops that differ only in the spins of their two sites count as one, so another of them may be lower.", "On the potential's vacancy and saddle, r²SCAN found forces of 0.13 eV/Å (rms). Relaxing them in r²SCAN moved atoms by up to 0.12 Å. That took 1 step for the vacancy and 2 steps for the saddle.", "Of 2 candidate hops, the potential has a finished band for each. With no correction for the cell's size, it has the limiting hop's top at 0.99 eV. The lowest hop that this calculation left to the potential is one of 2.99 Å along ⟨211⟩, with its top at 1.88 eV.", "Joining hops into one network in all three directions takes 2.01 eV with a size correction, by a calculation that rests partly on structures which only the potential relaxed.", "The potential's own barrier has no value, since the top of a hop that may decide the barrier changes from 0.99 to 0.75 eV between supercells of 64 and 256 atoms. Taken as they stand, its energies give 0.99 eV in this supercell. PET-OMat takes no spins as input, and learned mostly from parallel ones.", "The remaining notes are on the crystal's structure and ground state.", "In its magnetic order, a distortion strains the crystal by up to 0.6%, which is averaged out in the structure that is given."]}, "run_times": {"this_property": ["The learned potential PET-OMat, relaxations and nudged elastic bands for a vacancy's hops, then single points of the smaller cell in MACE-MPA-0 (63 atoms, at least 2 paths, minima and saddles relaxed again with 255 atoms): 53 s on 16 vCPUs (AMD EPYC).", "The learned potential PET-OMat, finite-difference Hessian to precondition DFT's steps, 2 runs (63 atoms): 39 to 40 s each on 4 vCPUs (AMD EPYC).", "r²SCAN single point, 5 runs (63 atoms, 54 k-points, spin-polarised): 3.8 to 6.3 min each on 16 vCPUs (AMD EPYC), summing to 25 min.", "Together these used 7.1 vCPU-hours."]}}